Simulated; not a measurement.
{"fragment": "Ir(CH2CHCH)(CO)3", "formula": "IrC6H4O3", "face": "Ir(211)", "about": "Part of a network of reactions for the thermal atomic layer deposition of Ir on itself. The slab was cut from the crystal at rev-vdW-DF2's lattice (a = 3.859 Å), and is 8.5 Å thick, with its lowest 50% of atoms held. It has (111) terraces three atoms wide, between (100) steps. In rev-vdW-DF2's tests of this slab with Cl, CO and an adatom, a finer k-mesh than the energies' moved an energy of adsorption by up to 0.008 eV (0.4%), a wider cell (where the site was the same) by 0.009 eV (0.5%), and more held layers by 0.02 eV (1.2%), where the percentages are of those energies' mean size.", "method": "Plane-wave PAW DFT. rev-vdW-DF2 made the structures and vibrations, from starts that learned potentials proposed, and r²SCAN+rVV10, optB88-vdW and RPBE are single points on those structures. optB88-vdW is close kin to rev-vdW-DF2, so their agreement shows little, and RPBE has no dispersion, so it binds large fragments too weakly. A star marks what is adsorbed. Each fragment is alone in its cell on a clean face, where a film that grows is crowded and rough. Energies are electronic, with no zero-point energy unless they say so. The slab is Ir120, with its lowest 60 atoms held, in a cell of 1.82 nm² by 25 Å, with a dipole correction. Its k-mesh is 2×2 shifted for structures and 2×2 shifted for energies, which are extrapolated from a Gaussian smearing of 0.2 eV. Each energy had a search for lower electronic states. rev-vdW-DF2's also tested for a magnet, and the other methods have spin only where it found one. Free molecules and solids were relaxed in rev-vdW-DF2 too, in cells and meshes of their own, and each method has one cutoff for them and the slab. Atoms count as bonded within 1.22 times the sum of their covalent radii plus 0.1 Å, and hollows of different stacking aren't told apart. Wavenumbers are with the slab held still, so by the reduced mass the stretch of a bond to one of its atoms is too low, by up to about half where that atom is much the lighter.", "search": "The learned potential PET-MAD relaxed 112 starts, which were made by docking it at random sites. It then tried 96 changes to the lowest. Another learned potential relaxed 144 more starts. DFT relaxed 5 of the proposed structures. Its state came from none of those searches' starts, but from a second search or a saddle's descent.", "known_errors": ["Against 9 binding energies of H, O and small molecules on Ru, Rh and Ir, derived from measurements, the mean absolute error was 0.33 eV (29% of the mean size) in rev-vdW-DF2, 0.49 (43%) in r²SCAN+rVV10, 0.33 (29%) in optB88-vdW and 0.29 (25%) in RPBE. In rev-vdW-DF2, all of them were too strong. RPBE's error is mostly that of NH₃ and two alkanes, which it binds too weakly or not at all. In rev-vdW-DF2, 7 differences between them of over 0.2 eV (0.61 on average) were 25% off, and 100% had the right sign. So rev-vdW-DF2 missed our pass mark (0.2 eV and 25%, with differences under 50% off and 85% right in sign). Trends between faces are barely tested. No measured case had a halogen, a precursor or a large ligand, or was on Mo or a compound.", "In all 26 whole reactions that were checked against tabulated enthalpies (of metal halides, carbonyls and RuO₄), all four methods put the way from the gaseous precursor to the film too far uphill, by a mean 1.6 to 1.9 eV a molecule (47% to 57% of the mean size). Their spread doesn't show this error, and how it's shared among the steps is unknown.", "A random 75 early fragments were searched again, about three times as hard and from another seed. In rev-vdW-DF2 that found a state over 0.1 eV lower (3% of a mean formation energy) in 6 of them, by at most 0.8 eV. The larger ones among them had had about 50 to 65 starts on PET-MAD, where later ones have 112."], "first_starts_that_became_something_else_on_PET-MAD": {"Ir(CH2CHCH)(CO)2* + CO*": 63, "Ir(CH2CHCH)(CO)* + 2 CO*": 22, "Ir(CO)3* + CH2CHCH*": 1, "Ir(CH2CHC)(CO)3* + H*": 1, "others": 1}, "formation_energy_eV": {"reaction": "Ir(solid) + 6 CH4(g) + 3 H2O(g) → Ir(CH2CHCH)(CO)3* + 13 H2(g)", "rev-vdW-DF2": 5.49, "r²SCAN+rVV10": 6.05, "optB88-vdW": 5.25, "RPBE": 7.79, "range": "2.54 eV, 41% of their mean size (0.80 eV without RPBE)", "signs": "agree"}, "in_rev-vdW-DF2": {"bonded": "Ir to 3 Ir; C to 1 Ir (×5)", "bonds_to_the_slab_Å": {"Ir1–Ir(s)": [2.75, 2.84, 2.87], "C2–Ir(s)": [2.03], "C4–Ir(s)": [2.3], "C6–Ir(s)": [2.14], "C9–Ir(s)": [2.02], "C11–Ir(s)": [1.95]}, "own_bonds_Å": {"Ir1–C2": 2.16, "C2–C4": 1.46, "C4–C6": 1.43, "Ir1–C9": 2.09, "C9–O10": 1.19, "Ir1–C11": 2.18, "C11–O12": 1.18, "Ir1–C13": 1.87, "C13–O14": 1.15}, "bader_charge_e": -0.31, "bader_charges_e": {"Ir1": 0.46, "C2": -0.24, "C4": -0.07, "C6": -0.1, "C9": 0.82, "O10": -1.09, "C11": 0.83, "O12": -1.09, "C13": 1.03, "O14": -1.08}, "work_function_eV": {"clean": 5.53, "with_it": 5.4}, "d_band_centre_of_the_bonded_atoms_when_clean_eV": -2.13, "largest_move_of_a_slab_atom_Å": 0.25, "wavenumbers_cm-1": "23 47 64 67 78 99 104 118 194 211 254 298 324 340 355 432 435 440 461 475 491 517 554 558 593 735 851 893 937 946 1042 1206 1212 1362 1436 1738 1785 2041 2982 3019 3030 3126", "poses_and_their_eV_above_it_on_the_structures_mesh": [["Ir to 3 Ir; C to 1 Ir (×5)", 0.0], ["Ir to 3 Ir; C to 1 Ir (×3)", 0.69], ["Ir to 3 Ir; C to 1 Ir (×4)", 0.81]], "structure_Å": "Ir1 0.00 0.00 1.29; C2 -1.75 -1.09 1.94; H3 -2.34 -0.51 2.67; C4 -1.85 -2.53 2.15; H5 -2.77 -2.83 2.68; C6 -0.85 -3.54 1.99; H7 -1.00 -4.47 2.53; H8 0.19 -3.26 1.85; C9 1.64 -1.29 1.37; O10 2.04 -1.84 2.35; C11 1.32 1.73 1.42; O12 1.55 2.43 2.34; C13 0.02 0.23 3.15; O14 0.01 0.36 4.29; Ir(s) -0.17 -0.35 -1.43; Ir(s) 1.71 1.47 -0.47; Ir(s) -2.42 -0.80 0.05; Ir(s) -1.84 -3.54 0.09; Ir(s) 2.28 -1.25 -0.54"}, "doubts": ["Some of these results are doubtful; see the notes after them."], "notes_on_the_results": {"doubts": ["In DFT 2 of its 5 starts didn't stay whole, and the lowest of those became Ir(CH2CHCH)(CO)2* + CO*, so this minimum may be a high and short-lived one, whose energy is no guide to how strongly the face binds it."]}, "run_times": ["a search for a fragment's poses with the learned potential PET-MAD (134 atoms): 2,002 s on 16 vCPUs (AMD EPYC).", "relaxations with a learned potential, and not DFT (134 atoms): 71 s on one shared H100.", "rev-vdW-DF2 relaxation of a slab, 6 runs (120 to 134 atoms): 117 to 1,206 s each on 16 vCPUs (AMD EPYC, Intel Xeon).", "rev-vdW-DF2 single point on a slab, with a search for lower electronic states, 3 runs (120 to 134 atoms): 74 to 692 s each on 16 vCPUs (AMD EPYC).", "r²SCAN+rVV10 single point on a slab, with a search for lower electronic states, 2 runs (120 to 134 atoms): 294 to 296 s each on 16 vCPUs (AMD EPYC).", "optB88-vdW single point on a slab, with a search for lower electronic states, 2 runs (120 to 134 atoms): 106 to 114 s each on 16 vCPUs (AMD EPYC).", "RPBE single point on a slab, with a search for lower electronic states, 2 runs (120 to 134 atoms): 72 to 81 s each on 16 vCPUs (AMD EPYC).", "rev-vdW-DF2 force constants of an adsorbate by finite differences in the DFT code, 3 runs (134 atoms): 930 to 1,730 s each on 16 vCPUs (AMD EPYC, Intel Xeon)."]}